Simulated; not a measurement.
{"formula": "Sc4CuAuC2", "space_group": "P-6m2", "property": "Mössbauer parameters", "of": {"nucleus": "197Au"}, "method": {"name": "r²SCAN", "program": "dft", "known_error": "Those of linear gold(I) were 11 to 38% too small, and those of square-planar gold(III) up to 1.9 mm/s off, most of all where the measured one is near zero. These runs use the DFT code's usual PAW data, as the ground state did."}, "notes": ["The hyperfine field rests on the calculated magnetic order, leaves out its orbital and dipolar parts, which can be as large, and isn't given as a value. It has hardly been tested at this nucleus, and may be several times off.", "Spin–orbit coupling is left out, which can move the gradients at and beside Au. In our tests it moved some heavy elements' by next to nothing, and Bi's in Bi₂Se₃ by over half.", "The gradients are those of the magnetic state, whose order, uneven filling of the orbitals or slight distortion can give a site a gradient or an asymmetry that the structure's symmetry forbids.", "The line was fitted to shifts from −1.47 to +2.45 mm/s, so one outside that range may be further off."], "caution": "The crystal's structure or ground state is in some doubt; see the notes after the results.", "structure": {"cell": {"a": 3.393, "c": 13.067}, "sites": [["Sc", "2g", 0, 0, 0.3352], ["Sc", "2h", "1/3", "2/3", 0.1511], ["Cu", "1a", 0, 0, 0], ["Au", "1d", "1/3", "2/3", 0.5], ["C", "2i", "2/3", "1/3", 0.2461]], "relaxed_in": "r²SCAN", "starting_structure": "a calculated one from the Open Quantum Materials Database"}, "values": {"sites": {"Au": {"isomer_shift_mm_per_s": null, "quadrupole_splitting_mm_per_s": 1.45, "Vzz_1e21_V_per_m2": 13.7, "asymmetry": 0, "Vzz_axis": "along c", "contact_hyperfine_field_T": null}}}, "ground_state": {"method": "r²SCAN", "program": "dft", "energy_above_hull_meV_per_atom": 112, "magnetic_order": "ferromagnetic", "kind_of_order_is_decided_in_this_method": false}, "notes_on_the_results": {"notes": ["The parameters are for atoms at rest. Velocities are for the γ ray of 77.3 keV. The splitting has the sign of eQVzz, for the ground level's tabulated quadrupole moment Q of +547 mb (Stone, IAEA, INDC(NDS)-0833, 2021).", "At Au the isomer shift comes out as +7.62 mm/s.", "At Au the calculation gives a contact hyperfine field of −19.3 T, counted as positive along the crystal's net spin moment.", "By Löwdin's projections in the DFT code, Au's d orbitals hold 9.70 electrons, and dxy + dx²−y² − (dxz + dyz)/2 − dz² is +0.04, with z along the axis of Vzz. These counts move charge from anions to cations, so they compare only between sites with like neighbours, and to about 0.03 electron. A positive imbalance makes Vzz more positive, but uneven p orbitals, which aren't counted, often outweigh it.", "The isomer shift is against a source in Pt, from the density at the nucleus by a straight line that is fitted to the measured shifts of 12 sites. It misses those by nearly a fifth of their range, so the shift isn't given as a value.", "The remaining notes are on the crystal's structure and ground state.", "The magnetic order is undecided, since the lowest states are too close to rank with confidence. DFT often gives a metal weak moments that the real one lacks, so this one's may not be real."]}, "run_times": {"this_property": ["r²SCAN single point with electric field gradients (8 atoms, 4,032 k-points, spin-polarised): 5.0 min on 4 vCPUs (Intel Xeon).", "r²SCAN single point with electric field gradients on a coarser k-mesh as a check (8 atoms, 1,805 k-points, spin-polarised): 5.2 min on 4 vCPUs (Intel Xeon).", "r²SCAN single point (8 atoms, 900 k-points, spin-polarised): 3.2 min on 4 vCPUs (Intel Xeon).", "Together these used 54 vCPU-minutes."]}}